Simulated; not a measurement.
{"formula": "Mg2Pt2Ge", "space_group": "C2/c", "property": "orbital make-up of the electronic states", "method": {"name": "r²SCAN, with Löwdin's projections of the states", "program": "our DFT code", "known_error": "In our tests on 61 crystals, our DFT code and VASP agreed within 0.05 eV on a centre and 1 point on a share nine times in ten, but another choice of orbitals often changes a share by 10 to 60% of itself, and typically moves a centre by 0.1 eV, or by 0.3 for an early metal's d and 0.7 for a metal's p."}, "notes": ["Our DFT code projects the states on free atoms' orbitals, made orthogonal by Löwdin's method, and our own script averages over energy, so counts and shares are approximate.", "A shell's centre is the mean energy of the middle 80% of its filled states, over all its element's atoms, and its marks are the means around their 10% and 90% points. Its count includes its share of the bonds, so a formally empty shell has one too.", "Energies are from the Fermi level, and states are counted down to −12 eV, or −17 for Ge 4s and Ge 4p. A shell may have gaps between its marks, so its centre is a mean and needn't be a level. Weight in a distant band can pull a mark far out, and the centre too.", "Densities of states are of both spins, and are converged to about 5%, except beside narrow peaks and in dips. Those at the Fermi level are averaged over about 0.1 eV, so beside a steep edge they take in its tail.", "These states are calculated without spin–orbit coupling, which would split Pt 5d."], "caution": "Some of these results are doubtful; see the notes after them.", "values": {"filled_shells": {"Pt 5d": {"electrons_per_atom": 9.2, "centre_eV": -3.88, "lower_mark_eV": -5.8, "upper_mark_eV": -2.1}, "Ge 4s": {"electrons_per_atom": 1.6, "centre_eV": -9.17, "lower_mark_eV": -11.1, "upper_mark_eV": -2.3}, "Ge 4p": {"electrons_per_atom": 3.3, "centre_eV": -4.13, "lower_mark_eV": -6.9, "upper_mark_eV": -0.8}}, "states_at_the_fermi_level_per_eV_per_atom": 0.36, "mean_states_per_eV_per_atom_in_ranges_from_the_fermi_level": {"−1.5 to 0 eV": 0.27, "−0.3 to 0 eV": 0.28, "0 to 0.3 eV": 0.4, "0 to 1.5 eV": 0.3}, "shares_at_the_fermi_level_percent": {"Ge 4p": 29, "Pt 5d": 25, "Ge 4s": 4, "the rest": 43}, "states_at_the_fermi_level_per_eV_per_atom_of_its_element": {"Pt 5d": 0.22, "Ge 4s": 0.064, "Ge 4p": 0.52}}, "structure": {"cell": {"a": 9.552, "b": 5.123, "c": 7.324, "beta": 103.17}, "sites": [["Mg", "8f", 0.158, 0.1341, 0.1566], ["Pt", "8f", 0.1279, 0.3718, 0.494], ["Ge", "4e", 0, 0.6807, 0.25]], "relaxed_in": "r²SCAN", "starting_structure": "a calculated one from the Alexandria database"}, "ground_state": {"method": "r²SCAN", "program": "our DFT code", "energy_above_hull_meV_per_atom": 9, "magnetic_order": "none"}, "notes_on_the_results": {"notes": ["Within 1.5 eV of the Fermi level the density of states, per eV and atom and averaged over about 0.1 eV, is highest (0.43) at the lower end of that range. Within 1.5 eV of the Fermi level it is lowest (0.18) at −0.70 eV.", "The rest of the states lies in shells that aren't named, such as most elements' outer s, or in no orbital, as between the atoms. At the Fermi level it is so large that the named shells are a poor description. Most metals' empty p shells aren't projected on, so their neighbours' counts and shares take in part of that weight."]}, "run_times": {"this_property": ["Our DFT code, r²SCAN single point with density of states (10 atoms, 320 k-points, 2,025-point k-mesh for the density of states): 30 s on 16 vCPUs (AMD EPYC)."]}}